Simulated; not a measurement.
{"formula": "FePd12In3", "space_group": "P4/mmm", "property": "electric field gradients and quadrupole couplings", "method": {"name": "r²SCAN", "program": "dft", "known_error": "In our tests on 74 crystals, none a known magnet or with a U, 83 quadrupole couplings lay typically 10% from the measured ones, but small ones can be far off, and in four salts with nearly degenerate d orbitals Fe's Mössbauer splittings were mostly 1.6 to 3 times too large."}, "notes": ["Spin–orbit coupling is left out, which can move the gradients at and beside In. In our tests it moved some heavy elements' by next to nothing, and Bi's in Bi₂Se₃ by over half.", "The gradients are those of the magnetic state, whose order, uneven filling of the orbitals or slight distortion can give a site a gradient or an asymmetry that the structure's symmetry forbids. An NQR line leaves out the hyperfine field of that order, which would split it.", "The remaining notes are on the crystal's structure and ground state.", "r²SCAN puts the magnetic metals Cr, Fe and Co too low in energy beside many of their compounds, so one that has been made can seem unstable, most of all where that element is among its competing phases.", "r²SCAN can give a metal moments that are too large, or that the real one lacks, and can choose the wrong order."], "caution": "Some of these results are doubtful; see the notes after them.", "structure": {"cell": {"a": 3.977, "c": 15.768}, "sites": [["Fe", "1a", 0, 0, 0], ["Pd", "1c", 0.5, 0.5, 0], ["Pd", "1d", 0.5, 0.5, 0.5], ["Pd", "2h", 0.5, 0.5, 0.2435], ["Pd", "4i", 0, 0.5, 0.1159], ["Pd", "4i", 0, 0.5, 0.3719], ["In", "1b", 0, 0, 0.5], ["In", "2g", 0, 0, 0.2454]], "relaxed_in": "r²SCAN", "starting_structure": "a calculated one from the Alexandria database"}, "values": {"sites": null}, "ground_state": {"method": "r²SCAN", "program": "dft", "energy_above_hull_meV_per_atom": 24, "magnetic_order": "antiferromagnetic", "kind_of_order_is_decided_in_this_method": false}, "notes_on_the_results": {"notes": ["The gradients are for atoms at rest. Vzz is the tensor's principal value of largest size, in 10²¹ V/m², and η its asymmetry. C_Q is the size of eQVzz/h, for ¹¹⁵In, which has spin 9/2 and Q = +772 mb (Stone, IAEA, INDC(NDS)-0833, 2021). A site's number counts its element's sites in the structure's order. None is given as a value, since a gradient at In didn't settle.", "At In1, Vzz = +0.081 along c and η = 0, so ¹¹⁵In has C_Q = 1.51 MHz and its highest NQR line at 0.252 MHz.", "The gradient at In2 didn't settle, since its Vzz of about +0.17 changes by 0.08 on a coarser mesh of k-points.", "By Löwdin's projections, In1's p orbital along the axis of Vzz holds 0.67 electrons, and the two across it 0.67 each on average. These counts move charge from anions to cations, so they compare only between sites with like neighbours, and to about 0.03 electron. In our tests an imbalance of under 0.2 electron followed the gradient poorly.", "Vzz at other sites: Fe −0.79, Pd1 −1.90, Pd2 −5.20, Pd3 −4.51, Pd4 −3.90, Pd5 −4.48.", "At another element's site that isn't called unsure, a coarser mesh of k-points may change the gradient by up to a quarter, or by 0.04 × 10²¹ V/m² where it is small.", "The remaining notes are on the crystal's structure and ground state.", "The magnetic order is undecided, since the lowest states are too close to rank with confidence."]}, "run_times": {"this_property": ["r²SCAN single point with electric field gradients, 2 runs (32 atoms, spin-polarised): 78 s (128 k-points) and 2.9 min (196 k-points) on 16 vCPUs (Intel Xeon).", "r²SCAN single point (32 atoms, 576 k-points, spin-polarised): 6.3 min on 16 vCPUs (Intel Xeon).", "Together these used 2.8 vCPU-hours."]}}